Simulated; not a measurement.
{"formula": "LaGa3(BO3)4", "space_group": "R32", "property": "second-order optical susceptibility", "method": {"name": "r²SCAN perturbation theory to third order, for the electrons at low frequency with the ions held", "program": "The DFT code, with our own scripts for the figures over directions", "known_error": "In our tests on 17 crystals with gaps over 1.5 eV in r²SCAN, a main entry was typically 15% from the one measured with infrared light and at worst 3 times it, in NaNO₂, and small entries were far rougher."}, "notes": ["The response has local fields but no excitons, and keeps r²SCAN's own gap, which is about 5.4 eV on its k-mesh, though a mesh can miss the band edges.", "d is half of χ⁽²⁾, in Voigt's notation with x along a and z along c. Symmetry, and Kleinman's at low frequency, gives the entries that aren't listed, and all change sign in the inverted crystal.", "A powder's d is Kurtz and Perry's root mean square over orientations, which ignores phase matching. The largest d is a size, without its sign.", "Miller's ratio is the powder's d over the cube of the mean linear susceptibility.", "The remaining notes are on the crystal's structure and ground state.", "The gap in r²SCAN is typically 20 to 30% too narrow, by our tests."], "caution": "Some of these results are doubtful; see the notes after them.", "values": {"powder_d_pm_per_V": 1.28, "largest_d_with_pump_and_harmonic_polarised_alike_pm_per_V": 1.85, "light_polarised_for_that_d": "along a", "d_pm_per_V": {"d11": 1.85}, "refractive_indices_for_light_polarised": {"across c": 1.871, "along c": 1.784}, "miller_ratio_pm_per_V": 0.093}, "structure": {"cell": {"a": 9.532, "c": 7.557}, "sites": [["La", "3a", 0, 0, 0], ["Ga", "9d", 0.553, 0, 0], ["B", "3b", 0, 0, 0.5], ["B", "9e", 0.4433, 0, 0.5], ["O", "9e", 0.5891, 0, 0.5], ["O", "9e", 0.8544, 0, 0.5], ["O", "18f", 0.0289, 0.2179, 0.1903]], "relaxed_in": "r²SCAN", "starting_structure": "a calculated one from the Alexandria database"}, "ground_state": {"method": "r²SCAN", "program": "dft", "energy_above_hull_meV_per_atom": 12, "magnetic_order": "none"}, "notes_on_the_results": {"notes": ["A polar vibration, at 17 cm⁻¹, is too near zero to tell whether the crystal would distort."]}, "run_times": {"this_property": ["r²SCAN DFPT Raman tensors and χ⁽²⁾ with their ground state (20 atoms, 3×3×3 k-mesh, further k-points of its own for the field's response): 33 s on 16 vCPUs (AMD EPYC)."]}}